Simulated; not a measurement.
{"formula": "NaCdGe", "space_group": "Imm2", "property": "electric field gradients and quadrupole couplings", "method": {"name": "r²SCAN", "program": "dft", "known_error": "In our tests on 74 crystals, 83 quadrupole couplings of various elements lay typically 10% from the measured ones, and within 25% four times in five, though small ones can be far off."}, "notes": ["The gradients are for atoms at rest. Vzz is the tensor's principal value of largest size. A coupling is the size of eQVzz/h, for the isotope's tabulated quadrupole moment Q (Stone, IAEA, INDC(NDS)-0833, 2021). A site's number counts its element's sites in the structure's order."], "caution": "Some of these results are doubtful; see the notes after them.", "structure": {"cell": {"a": 4.694, "b": 7.07, "c": 8.103}, "sites": [["Na", "2a", 0, 0, 0], ["Na", "2b", 0, 0.5, 0.0689], ["Cd", "4d", 0, 0.2263, 0.3749], ["Ge", "4d", 0, 0.3123, 0.7048]], "relaxed_in": "r²SCAN", "starting_structure": "a guess, made by putting other elements into another crystal's structure, and relaxing or resizing it with learned potentials"}, "values": {"sites": {"Na1": {"Vzz_1e21_V_per_m2": 0.18, "asymmetry": 0.27, "Vzz_axis": "along c", "isotope": "23Na", "quadrupole_coupling_size_MHz": 0.444, "highest_NQR_line_MHz": 0.225}, "Na2": {"Vzz_1e21_V_per_m2": 0.16, "asymmetry": 0.11, "Vzz_axis": "along a", "isotope": "23Na", "quadrupole_coupling_size_MHz": 0.399, "highest_NQR_line_MHz": 0.2}, "Cd": {"Vzz_1e21_V_per_m2": 18.5, "asymmetry": 0.03}, "Ge": {"Vzz_1e21_V_per_m2": 6.38, "asymmetry": 0.06, "isotope": "73Ge", "quadrupole_coupling_size_MHz": 30.2, "highest_NQR_line_MHz": 5.04}}}, "ground_state": {"method": "r²SCAN", "program": "dft", "energy_above_hull_meV_per_atom": 17, "magnetic_order": "none"}, "notes_on_the_results": {"notes": ["At Cd and Ge, a coarser mesh of k-points may change the gradient by up to a quarter, or by 0.04 × 10²¹ V/m² where it is small.", "The remaining notes are on the crystal's structure and ground state.", "Learned potentials relaxed some other structures of this formula and put them higher, and DFT didn't calculate them, so one may still be lower."]}, "run_times": {"this_property": ["r²SCAN single point with electric field gradients (6 atoms, 3,000 k-points): 22 s on 16 vCPUs (Intel Xeon).", "r²SCAN single point with electric field gradients (6 atoms, 1,440 k-points): 18 s on 4 vCPUs (AMD EPYC).", "Together these used 7.1 vCPU-minutes."]}}